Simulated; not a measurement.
{"formula": "Cs2KPuI6", "space_group": "Fm-3m", "property": "relaxed structure and formation energy", "method": {"name": "r²SCAN+rVV10", "program": "dft", "known_error": "On compounds of Pa to Cm in our tests, with or without rVV10, it missed over 50 measured formation enthalpies by 0.07 to 0.08 eV per atom and 147 volumes by 2.2% on average."}, "notes": ["A learned potential took the relaxation's first steps, and DFT finished it. No distortion of lower symmetry was looked for, except any that an order of spins or orbitals brings, so the crystal may be unstable against one.", "The hull is built from a list of measured and predicted phases of these elements, in the same method. Most of those were relaxed by a learned potential and then loosely by DFT, which in a few left the potential's cell as it was.", "In our tests the cohesive energies of Th to Cm missed by up to 1 eV per atom.", "The density takes Pu's mass number as 244.", "The formation energy is relative to bcc Cs, bcc K, distorted δ-Pu (not its usual form, antiferromagnetic in r²SCAN+rVV10, unlike the real metal) and solid I₂.", "Our list of phases has no other structure of this formula, so none was compared.", "A partly filled 5f shell has several states in r²SCAN, and a calculation can end in one that is up to 0.1 eV per atom above the lowest, with another gap and another ranking of the magnetic orders.", "The moments on plutonium are the spins alone, without the orbital moment, which opposes the spin and is usually as large or larger. The real moments on plutonium, and their order, may be quite different, or they may vanish. With five 5f electrons plutonium's real moment is about 1 μB at most, and with six it is zero, so a larger spin here doesn't mean a larger real moment.", "Plutonium has no stable isotope, so this crystal is radioactive.", "Its gap is called direct or indirect in the zone of the magnetic cell, which is twice as large as the crystal's primitive cell and folds its bands. r²SCAN puts the filled 5f levels of plutonium too high and the empty ones too low, so the real gap may be much wider than r²SCAN's, as it was by 1.5 to 2 eV in our tests of three dioxides.", "r²SCAN+rVV10 can choose the wrong magnetic order, or give one to a crystal that really has none."], "caution": "Some of these results are doubtful; see the notes after them.", "structure": {"cell": {"a": 12.646}, "sites": [["Cs", "8c", 0.25, 0.25, 0.25], ["K", "4a", 0, 0, 0], ["Pu", "4b", 0.5, 0.5, 0.5], ["I", "24e", 0.2582, 0, 0]], "relaxed_in": "r²SCAN+rVV10", "before_relaxation": {"source": "a guess, made by putting other elements into another crystal's structure, and relaxing or resizing it with learned potentials", "space_group": "Fm-3m", "cell": {"a": 12.742}, "sites": [["Cs", "8c", 0.25, 0.25, 0.25], ["K", "4a", 0, 0, 0], ["Pu", "4b", 0.5, 0.5, 0.5], ["I", "24e", 0.2585, 0, 0]]}}, "values": {"formation_energy_eV_per_atom": -1.605, "energy_above_hull_meV_per_atom": 51, "cohesive_energy_eV_per_atom": 3.1, "band_gap_eV": 1.08, "gap_is_direct": true, "least_direct_gap_eV": 1.08, "density_g_per_cm3": 4.3, "volume_Å3_per_atom": 50.56, "magnetic_order": "antiferromagnetic", "kind_of_order_is_decided_in_this_method": true, "net_moment_μB_per_formula_unit": 0.0, "dimensions_of_bonding": 3, "is_polar": false, "nearest_neighbours_Å": {"Pu–I": 3.06, "K–I": 3.27, "Cs–I": 4.47}, "neighbours": {"Cs": "12 I at 4.47 Å [CsI₁₂ cuboctahedron]", "K": "6 I at 3.27 Å [KI₆ octahedron]", "Pu": "6 I at 3.06 Å [PuI₆ octahedron]", "I": "1 Pu at 3.06 Å, 1 K at 3.27 Å and 4 Cs at 4.47 Å"}, "lowest_mixture_of_other_formulas": [{"formula": "Cs2PuI5", "space_group": "Pnma", "share_of_atoms": 0.8, "formation_energy_eV_per_atom": -1.646, "structure_is_from": "Alexandria"}, {"formula": "KI", "space_group": "Fm-3m", "share_of_atoms": 0.2, "formation_energy_eV_per_atom": -1.693, "structure_is_from": "the Materials Project"}], "energy_above_that_mixture_meV_per_atom": 51}, "notes_on_the_results": {"notes": ["The relaxed crystal is itself among the listed phases, one built by analogy with a form of Cs₂KCeI₆.", "Against the structure on which the magnetic orders were first compared, the lowest one's relaxation strains the crystal by up to 1.4%.", "The starting structure's symmetry leaves electrons in a partly filled degenerate level, so strains that split it were tried too, and led to this state.", "Spin–orbit coupling, which the search of orders leaves out, splits an f shell's levels by itself, so the real crystal may gain nothing by distorting.", "Its bands and formation energy have no values with spin–orbit coupling, since the further runs for that didn't find the crystal's gap again, even without the coupling. In r²SCAN+rVV10 their gaps are 0.83 eV with it and 0.53 eV without it, on their own k-mesh."]}, "run_times": {"relaxation_and_ground_state": ["The learned potential PET-OMat, first guess at the structure, which DFT may not use (10 atoms): 10 s on 4 vCPUs (Intel Xeon).", "r²SCAN+rVV10 single point, 12 runs (spin-polarised): from 42 s to 1.8 min (both of those: 10 atoms, 3×3×3 k-mesh, light settings) on 4 vCPUs (Intel Xeon), summing to 14 min.", "r²SCAN+rVV10 single point, 4 runs (20 atoms, spin-polarised): from 28 s (32 k-points, light settings) to 92 s (36 k-points) on 16 vCPUs (Intel Xeon), summing to 3.5 min.", "r²SCAN+rVV10 relaxation, 7 runs (spin-polarised): from 61 s (10 atoms, 4×4×4 k-mesh, 6 steps) to 19 min (20 atoms, 49 k-points, 18 steps) on 16 vCPUs, summing to 40 min.", "r²SCAN+rVV10 single point with band energies, 3 runs (20 atoms, spin-polarised): from 2.4 min (8 k-points, bands at 10 k-points) to 3.9 min (36 k-points, bands at 27 k-points) on 16 vCPUs (Intel Xeon), summing to 9.1 min.", "r²SCAN+rVV10+SOC single point with band energies (20 atoms, 8 k-points, bands at 10 k-points): 14 min on 16 vCPUs (Intel Xeon).", "Together these used 19 vCPU-hours."]}}